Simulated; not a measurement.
{"formula": "Tl2AgCuI4", "space_group": "I-42m", "property": "Bader charges", "method": {"name": "r²SCAN+rVV10, with Bader's analysis of the density", "program": "our DFT code", "known_error": "In our tests on over 100 crystals, our DFT code's and VASP's mean charges of an element differed by 0.01 e in the median, and by about 0.3 e at most, in perchlorates, where our DFT code's match a calculation with all the electrons."}, "notes": ["A Bader charge is not an oxidation state: in a salt it's usually smaller, and in an alloy it also counts how the atoms share the space.", "Our own script averages the atoms' charges, and gives any maximum of the density on a bond between two like atoms of a non-metal or metalloid to those atoms.", "The values leave out spin–orbit coupling.", "The remaining notes are on the crystal's structure and ground state.", "r²SCAN binds monovalent Cu in halides too weakly against divalent Cu and the metal, by 0.3 to 0.5 eV for each Cu atom in our tests against measurement. So it makes the real CuCl, CuBr and CuI unstable, and halides with less Cu too stable.", "r²SCAN+rVV10 puts Cu's and Ag's filled d levels too high, so such a compound's gap is typically 1 to 2 eV too narrow, and can close.", "With spin–orbit coupling a gap in r²SCAN+rVV10 is usually too narrow, so it needn't be nearer the real one than the gap without."], "values": {"mean_charges_e": {"Tl": 0.6, "Ag": 0.34, "Cu": 0.39, "I": -0.48}, "mean_basin_volumes_Å3": {"Tl": 29.4, "Ag": 22.8, "Cu": 16.2, "I": 39.3}}, "structure": {"cell": {"a": 8.273, "c": 7.448}, "sites": [["Tl", "4c", 0, 0.5, 0], ["Ag", "2a", 0, 0, 0], ["Cu", "2b", 0, 0, 0.5], ["I", "8i", 0.1731, 0.1731, 0.2713]], "relaxed_in": "r²SCAN+rVV10", "starting_structure": "a calculated one from the Alexandria database"}, "ground_state": {"method": "r²SCAN+rVV10", "program": "our DFT code", "energy_above_hull_meV_per_atom": 21, "magnetic_order": "none"}, "run_times": {"this_property": ["Our DFT code, r²SCAN+rVV10 single point with Bader charges (8 atoms, 192 k-points): 32 s on 4 vCPUs (AMD EPYC)."]}}